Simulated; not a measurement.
{"formula": "Ga4Sb3As", "space_group": "I-42m", "property": "Raman spectrum", "method": {"name": "harmonic modes at Γ, from force constants by displacements in r²SCAN+rVV10, and Born charges and Raman tensors by perturbation theory in r²SCAN, with Placzek's formula for a powder's areas at 532 nm and 300 K, off resonance", "program": "The DFT code, with our own scripts for the modes, their symmetries and their areas", "known_error": "In our tests on 40 insulators, half of 110 measured Raman lines were met within 1.4%, and nine in ten within 7%."}, "notes": ["Strongest means of largest area. Widths aren't calculated, and a narrow line may stand taller.", "Only a few kinds of bond are examined in naming a mode's motion, so it may also stretch others.", "The values leave out spin–orbit coupling.", "The remaining notes are on the crystal's structure and ground state.", "Without spin–orbit coupling, a narrow gap in r²SCAN+rVV10 of a compound of Sb, Te, Hg or Tl can be too wide as well as too narrow.", "With spin–orbit coupling a gap in r²SCAN+rVV10 is usually too narrow, so it needn't be nearer the real one than the gap without."], "caution": "Some of these results are doubtful; see the notes after them.", "values": {"lines_allowed_by_symmetry": 14, "strongest_line_cm-1": null, "strongest_line_percent_of_area": null, "strongest_line_efficiency_1e-9_per_cm_per_sr": null, "total_efficiency_1e-9_per_cm_per_sr": null, "lines": [{"frequency_cm-1": 61, "symmetry": "E", "area_percent_of_strongest": null, "kinetic_energy_and_motion": "Sb 48%, Ga 45%"}, {"frequency_cm-1": 83, "symmetry": "E", "area_percent_of_strongest": null, "kinetic_energy_and_motion": "Ga 52%, Sb 39%"}, {"frequency_cm-1": 86, "symmetry": "B1", "area_percent_of_strongest": null, "kinetic_energy_and_motion": "Sb 62%, Ga 38%"}, {"frequency_cm-1": 90, "symmetry": "B2", "area_percent_of_strongest": null, "kinetic_energy_and_motion": "Ga 44%, Sb 38%, As 18%"}, {"frequency_cm-1": 155, "symmetry": "E", "area_percent_of_strongest": null, "kinetic_energy_and_motion": "Sb 70%, As 24%"}, {"frequency_cm-1": 175, "symmetry": "B2", "area_percent_of_strongest": null, "kinetic_energy_and_motion": "Sb 72%, As 19%"}, {"frequency_cm-1": 184, "symmetry": "A1", "area_percent_of_strongest": null, "kinetic_energy_and_motion": "Ga 100%"}, {"frequency_cm-1": 211, "symmetry": "E", "area_percent_of_strongest": null, "kinetic_energy_and_motion": "Ga 53%, Sb 46%; stretches Ga–Sb"}, {"frequency_cm-1": 215, "symmetry": "B2", "area_percent_of_strongest": null, "kinetic_energy_and_motion": "Ga 59%, Sb 33%; stretches Ga–Sb"}, {"frequency_cm-1": 216, "symmetry": "A1", "area_percent_of_strongest": null, "kinetic_energy_and_motion": "Ga 100%"}, {"frequency_cm-1": 218, "symmetry": "B1", "area_percent_of_strongest": null, "kinetic_energy_and_motion": "Ga 62%, Sb 38%; stretches Ga–Sb"}, {"frequency_cm-1": 225, "symmetry": "E", "area_percent_of_strongest": null, "kinetic_energy_and_motion": "Ga 58%, Sb 38%; stretches Ga–Sb"}, {"frequency_cm-1": 246, "symmetry": "E", "area_percent_of_strongest": null, "kinetic_energy_and_motion": "Ga 48%, As 44%; stretches Ga–As"}, {"frequency_cm-1": 247, "symmetry": "B2", "area_percent_of_strongest": null, "kinetic_energy_and_motion": "Ga 50%, As 44%; stretches Ga–As"}], "optical_modes_by_where_symmetry_allows_them": {"Raman": "2A1 + 2B1", "Raman and infrared": "4B2 + 6E", "neither Raman nor infrared": "A2"}, "mean_electronic_permittivity": 14.54}, "measured": ["Measured on GaAs0.25Sb0.75 (alloy): electronic permittivity 12.1 (film, 77 K, spectral thermal emittance)."], "structure": {"cell": {"a": 5.991, "c": 11.97}, "sites": [["Ga", "8i", 0.2371, 0.2371, 0.3794], ["Sb", "2a", 0, 0, 0], ["Sb", "4d", 0, 0.5, 0.25], ["As", "2b", 0, 0, 0.5]], "relaxed_in": "r²SCAN+rVV10", "starting_structure": "a calculated one from the Open Quantum Materials Database"}, "ground_state": {"method": "r²SCAN+rVV10", "program": "dft", "energy_above_hull_meV_per_atom": 15, "magnetic_order": "none"}, "notes_on_the_results": {"notes": ["In r²SCAN+rVV10 the least direct gap is only 0.51 eV, under our limit of 0.7 eV, below which a response of third order depends strongly on the gap, and may not be converged. So the lines' areas are unsettled, and nothing that rests on them counts as a value.", "By the unsettled areas, the line of largest area, at 246 cm⁻¹ and of symmetry E, has an efficiency of 13499 × 10⁻⁹ per cm and steradian, and 32% of the area of all the transverse lines. Together, they have 42456 × 10⁻⁹ per cm and steradian.", "A spectrum might not resolve the strongest and the line at 246.6 cm⁻¹. As one line, they would have an efficiency of 20648 × 10⁻⁹ per cm and steradian, but only vibrations that symmetry makes equal count as one line here.", "With a least direct gap of only 0.51 eV in r²SCAN+rVV10, the Raman strengths are rough, and in our test a gap of 1.2 eV gave ZnO the wrong strongest line. They grow fast as a gap narrows, so any error in the gap shows in them, and a laser of 2.33 eV that is near the real gap, or above it, gives other strengths, by resonance.", "Polar modes are given at their transverse frequencies, with only the Raman area that is scattered within about 15 cm⁻¹ of those. Their longitudinal and oblique waves scatter at other frequencies, up to 255 cm⁻¹, and are left out of the lines, the total and the shares.", "A separate calculation of its harmonic spectrum, by frozen waves, found no imaginary mode at its own wavevectors."]}, "run_times": {"this_property": ["r²SCAN+rVV10 finite-difference Γ-point phonons with their ground state (8 atoms, 200 k-points): 71 s on 16 vCPUs (Intel Xeon).", "r²SCAN DFPT permittivity and Born charges with their ground state (8 atoms, 200 k-points, further k-points of its own for the field's response): 71 s on 16 vCPUs (AMD EPYC).", "r²SCAN DFPT Raman tensors and χ⁽²⁾ with their ground state (8 atoms, 4×4×4 k-mesh, 9×9×9 k-mesh for the density and further k-points of its own for the field's response): 21 min on 16 vCPUs (AMD EPYC).", "Together these used 6.1 vCPU-hours."]}}